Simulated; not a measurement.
{"formula": "Hf4TiN5", "space_group": "I4/m", "property": "relaxed structure and formation energy", "method": {"name": "r²SCAN", "program": "dft", "known_error": "On compounds other than oxides and halides in our tests, it missed measured formation enthalpies by 0.06 eV per atom and volumes by 1.6% on average. Its competing phases and elements may have used any of our builds. Put on one zero, their energies agreed within 0.13 meV per atom in nine of ten, but about one magnetic run in fifty ended in another state."}, "notes": ["A learned potential took the relaxation's first steps, and DFT finished it. No distortion of lower symmetry was looked for, except any that an order of spins or orbitals brings, so the crystal may be unstable against one.", "The values with spin–orbit coupling rest on a further run, with no atom moved and the spins started along c. All the others leave it out.", "The hull is built from a list of measured and predicted phases of these elements, in the same method. Most of those were relaxed by a learned potential and then loosely by DFT, which in a few left the potential's cell as it was.", "In our tests the cohesive energies of 22 transition metals missed by 0.4 eV per atom on average, and a compound carries its elements' errors in proportion.", "The states at the Fermi level are averaged over about 0.1 eV.", "A label such as N1 counts that element's sites, in the structure's order.", "The formation energy is relative to hcp Hf, ω-Ti (lower in r²SCAN than its usual form) and N₂ molecules.", "Our list of phases has no other structure of this formula, so none was compared."], "caution": "Some of these results are doubtful; see the notes after them.", "values": {"formation_energy_eV_per_atom": -1.886, "energy_above_hull_meV_per_atom": 37, "cohesive_energy_eV_per_atom": 7.29, "band_gap_eV": 0.0, "states_at_fermi_level_per_eV_per_atom": 0.3, "unenhanced_sommerfeld_coefficient_mJ_per_K2_per_mol_of_atoms": 0.72, "density_g_per_cm3": 12.27, "volume_Å3_per_atom": 11.26, "magnetic_order": "ferromagnetic", "kind_of_order_is_decided_in_this_method": true, "net_moment_μB_per_formula_unit": 0.41, "formation_energy_with_spin_orbit_eV_per_atom": -1.882, "band_gap_with_spin_orbit_eV": 0.0, "dimensions_of_bonding": 3, "is_polar": false, "nearest_neighbours_Å": {"Hf–N": 2.22, "Ti–N": 2.24}, "neighbours": {"Hf": "6 N (1 at 2.22, 4 at 2.24 and 1 at 2.27 Å), 9 Hf at 3.13 to 3.21 Å and 3 Ti (1 at 3.15 and 2 at 3.17 Å) [HfN₆ octahedron]", "Ti": "6 N at 2.24 Å and 12 Hf (4 at 3.15 and 8 at 3.17 Å) [TiN₆ octahedron]", "N1": "2 Ti at 2.24 Å and 4 Hf at 2.24 Å", "N2": "5 Hf (1 at 2.22, 3 at 2.24 and 1 at 2.27 Å) and 1 Ti at 2.24 Å"}, "lowest_mixture_of_other_formulas": [{"formula": "HfN", "space_group": "P6_3/mmc", "share_of_atoms": 0.8, "formation_energy_eV_per_atom": -1.918, "structure_is_from": "OQMD"}, {"formula": "TiN", "space_group": "Fm-3m", "share_of_atoms": 0.2, "formation_energy_eV_per_atom": -1.943, "structure_is_from": "the Materials Project"}], "energy_above_that_mixture_meV_per_atom": 37}, "structure": {"cell": {"a": 7.09, "c": 4.479}, "sites": [["Hf", "8h", 0.2015, 0.3961, 0], ["Ti", "2a", 0, 0, 0], ["N", "2b", 0, 0, 0.5], ["N", "8h", 0.0994, 0.6994, 0]], "relaxed_in": "r²SCAN", "before_relaxation": {"source": "a calculated one from the Alexandria database", "space_group": "I4/m", "cell": {"a": 7.097, "c": 4.504}, "sites": [["Hf", "8h", 0.2019, 0.3975, 0], ["Ti", "2a", 0, 0, 0], ["N", "2b", 0, 0, 0.5], ["N", "8h", 0.0997, 0.7002, 0]]}}, "notes_on_the_results": {"notes": ["Through its 6 N, Hf shares edges with 9 Hf and 3 Ti, and corners with 5 Hf (Hf–N–Hf 178 to 180°) and 1 Ti. Through its 6 N, Ti shares edges with 12 Hf, and corners with 4 Hf and 2 Ti (Ti–N–Ti 180°).", "The HfN in the mixture lies 39 meV per atom below a measured form, which is in space group Fm-3m (COD 1539063).", "The relaxed crystal is itself among the listed phases, one from Alexandria.", "DFT often gives a metal weak moments that the real one lacks, so this one's may not be real.", "Its states at the Fermi level have no value with spin–orbit coupling, since the ground state and the further runs with it and without it don't all have the same net moment, which may or may not be the coupling's doing."]}, "run_times": {"relaxation_and_ground_state": ["The learned potential PET-MAD, first guess at the structure, which DFT may not use (10 atoms): 11 s on 4 vCPUs (AMD EPYC).", "r²SCAN single point, 11 runs (10 atoms): from 7 s (96 k-points, spin-polarised, light settings) to 19 s (768 k-points) on 4 vCPUs (AMD EPYC), summing to 2.3 min.", "r²SCAN single point, 8 runs (spin-polarised): from 6 s (10 atoms, 8×8×8 k-mesh, light settings) to 28 s (20 atoms, 96 k-points, light settings) on 16 vCPUs (AMD EPYC), summing to 2.3 min.", "r²SCAN relaxation, 6 runs (10 atoms): from 6 s (320 k-points, 5 steps) to 20 s (320 k-points, spin-polarised, 7 steps) on 16 vCPUs (AMD EPYC), summing to 82 s.", "r²SCAN single point (40 atoms, 128 k-points, spin-polarised, light settings): 5.4 min on 16 vCPUs (AMD EPYC).", "r²SCAN single point with band energies (10 atoms, 768 k-points, bands at 282 k-points, spin-polarised): 26 s on 16 vCPUs (AMD EPYC).", "r²SCAN single point with density of states (10 atoms, 192 k-points, 1,536-point k-mesh for the density of states, spin-polarised): 10 s on 16 vCPUs (AMD EPYC).", "r²SCAN+SOC single point with density of states (10 atoms, 192 k-points, 1,536-point k-mesh for the density of states): 89 s on 16 vCPUs (AMD EPYC).", "Together these used 3.1 vCPU-hours."]}}